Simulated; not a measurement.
{"reaction": "[Ba(NEt2)2]2 → 2 Ba(NEt2)2", "what": "Splitting the dimer of bis(diethylamido)barium, in the gas", "ligands": {"NEt2": "diethylamido"}, "about": "Each species is calculated as one uncharged molecule in vacuum, in its lowest form found, whatever its form in a real solid, liquid or vapour. Molecules are chosen to fill series, and some have never been made.", "series": ["Splitting the dimer of M(NEt2)2, in the gas", "Splitting the dimer of BaZ2, in the gas"], "method": {"program": "The DFT code, in Gaussian basis sets, with all electrons and scalar relativity (X2C).", "structures": "Shapes, conformers and spins were searched with the learned potential OrbMol-v2. The lowest few of each spin were then relaxed in PBE0-D3(BJ), which also gave the harmonic vibrations. That used x2c-TZVPPall on C and H, and the energies' basis on other atoms.", "energies": "Single points on those structures, each with a search for lower electronic states, in x2c-TZVPPall (quadruple zeta from K on) with added diffuse functions, and with no counterpoise correction. Open shells are unrestricted, and so is a singlet where that lowers it. Each species has the spin that is lowest in ωB97M-V, which is the main method. ωB97M(2) is a double hybrid.", "thermal_terms": "An ideal gas at 1 bar, of rigid rotors with PBE0-D3(BJ)'s unscaled harmonic vibrations. The entropy of modes under about 100 cm⁻¹ is damped by Grimme's formula. Only one conformer counts, so entropies and free energies of floppy molecules are rough. All the methods share these terms, and the spin–orbit shift.", "charges_and_bond_orders": "Intrinsic charges and spin populations come from the DFT code's own form of intrinsic atomic orbitals, and bond orders are Wiberg–Mayer indices in similar orbitals.", "spin_orbit_coupling": "Its shift is that of self-consistent two-component PBE0, in a triple-zeta basis with spin–orbit core potentials on heavy atoms. A light degenerate radical has its first-order lowering instead, and a free F, Cl or Br atom has its hydride's shift plus that lowering (an atom's from the DFT code's built-in PBE atom)."}, "check_against_measurements": "This reaction counts as unchecked, as the check had too few cases like it. On 20 measured enthalpies of splitting dimers (halides of Li, Na, K, Al, Ga, In, Sn and Fe, and Al2Me6), ωB97M-V is off by a mean of 5 kJ/mol (3.1%), and passes the marks that were set beforehand.", "check_of_the_search": "Of 139 random reactions that were searched again, with 2.5 times the effort and other random starts, 0 of 263 species and 2 of 32 saddles came out over 4 kJ/mol lower. The largest fall in a barrier was 41 kJ/mol (13%). The reaction enthalpies moved by a mean of 0.1 kJ/mol (0.04%). That leaves out 1 whose repeat hadn't ended.", "products_less_reactants": {"enthalpy_at_298_K_kJ_per_mol": {"ωB97M-V": 203.0, "PBE0-D3(BJ)": 190.4, "r²SCAN-D4": 182.5, "ωB97M(2)": 200.7}, "agreement": "The 4 values agree on its sign. They span 21 kJ/mol, or 10% of ωB97M-V's.", "its_parts_kJ_per_mol": {"ωB97M-V electronic energy": 208.8, "spin–orbit shift": 0.0, "PBE0-D3(BJ) zero-point energy": -4.6, "heating to 298 K": -1.1}, "PBE0-D3(BJ)_entropy_at_298_K_J_per_mol_K": 232, "ωB97M-V_Gibbs_energy_at_1_bar_kJ_per_mol": {"298 K": 134, "500 K": 85, "700 K": 37}, "D3(BJ)_dispersion's_part_of_PBE0's_value_kJ_per_mol": 47.3}, "ceilings_on_the_rate": {"method": "A rough ceiling, as no path was searched: the equilibrium constant, times the rate at which the two products would rejoin if every collision of hard spheres 5 Å across did so, and at most kT/h. A barrier to rejoining, a change of spin or the need to line up makes the real rate lower, perhaps by powers of ten. It's the forward rate alone, in the high-pressure limit, so a small molecule at a reactor's pressure can be far slower, and a surface far faster. The rates aren't checked against measurements, and an error of 10 kJ/mol changes one 8-fold at 300 °C. The methods share their entropies, whose error can be tenfold too, and isn't in the spread.", "200 °C": {"log10_of_the_rate_per_s": {"ωB97M-V": -0.9, "PBE0-D3(BJ)": 0.5, "r²SCAN-D4": 1.4, "ωB97M(2)": -0.6}, "spread_across_methods_in_powers_of_ten": 2.3, "in_ωB97M-V": {"set_by": "the products' parting", "ΔH_kJ_per_mol": 200, "log10_of_the_prefactor_of_exp(−ΔH/RT)_per_s": 21.2}}, "300 °C": {"log10_of_the_rate_per_s": {"ωB97M-V": 3.0, "PBE0-D3(BJ)": 4.2, "r²SCAN-D4": 4.9, "ωB97M(2)": 3.2}, "spread_across_methods_in_powers_of_ten": 1.9, "in_ωB97M-V": {"set_by": "the products' parting", "ΔH_kJ_per_mol": 199, "log10_of_the_prefactor_of_exp(−ΔH/RT)_per_s": 21.1}}, "400 °C": {"log10_of_the_rate_per_s": {"ωB97M-V": 5.8, "PBE0-D3(BJ)": 6.7, "r²SCAN-D4": 7.4, "ωB97M(2)": 5.9}, "spread_across_methods_in_powers_of_ten": 1.6, "in_ωB97M-V": {"set_by": "the products' parting", "ΔH_kJ_per_mol": 197, "log10_of_the_prefactor_of_exp(−ΔH/RT)_per_s": 21.1}}}, "species": [{"species": "[Ba(NEt2)2]2", "name": "bis(diethylamido)barium dimer", "formula": "C16H40Ba2N4", "spin": "singlet", "starts_relaxed": {"by the learned potential": 100, "by DFT, until clearly higher": 4}, "in_PBE0-D3(BJ)": {"bonds_to_the_centre": [{"ligand": "NEt2", "count": 2, "distances_Å": {"Ba–N": 2.433}, "bond_order": 0.34, "relaxed_force_constant_N_per_m": 118, "ligand's_intrinsic_charge_e": -0.94}, {"ligand": "NEt2", "count": 2, "binds": "bridging", "distances_Å": {"Ba–N": [2.664, 2.713]}, "sum_of_those_bonds'_orders": 0.36, "ligand's_intrinsic_charge_e": -0.92}], "angles_degrees": {"N–Ba–N": [85, 103, 117]}, "distance_between_the_centres_Å": 3.977, "bond_order_between_the_centres": 0.0, "centre's_charge_e": {"intrinsic": 1.86, "Bader": 1.52}, "dipole_moment_D": 0.0, "highest_filled_level_eV": -4.57, "orbital_gap_eV": 3.8, "zero_point_energy_kJ_per_mol": 1432.4, "entropy_at_298_K_J_per_mol_K": 878, "strongest_harmonic_infrared_bands_[cm⁻¹,km/mol]": [[1181, 250], [2702, 394], [2791, 377], [2861, 499], [2919, 568]], "atoms_Å": "Ba 0.000 0.000 0.000; C -0.449 1.803 -2.821; C 0.739 2.524 -2.203; N 1.183 1.873 -1.007; C 2.228 2.597 -0.342; C 3.586 2.594 -1.043; H -1.295 1.756 -2.124; H -0.801 2.306 -3.723; H -0.177 0.781 -3.111; H 1.524 2.599 -2.977; H 0.439 3.575 -2.004; H 2.375 2.169 0.662; H 1.938 3.654 -0.169; H 4.334 3.135 -0.458; H 3.528 3.069 -2.025; H 3.935 1.569 -1.188; C -3.348 -1.193 -0.151; C -3.609 0.265 0.173; N -2.416 0.998 0.513; C -2.751 2.396 0.572; C -1.558 3.308 0.791; H -2.690 -1.290 -1.023; H -2.899 -1.721 0.692; H -4.275 -1.715 -0.395; H -4.377 0.302 0.982; H -4.122 0.727 -0.690; H -3.511 2.615 1.372; H -3.273 2.717 -0.346; H -0.763 3.099 0.069; H -1.120 3.193 1.788; H -1.849 4.356 0.699; Ba -2.234 0.736 3.207; C -1.789 -1.063 6.028; C -2.975 -1.786 5.409; N -3.418 -1.136 4.212; C -4.461 -1.862 3.546; C -5.820 -1.862 4.244; H -0.943 -1.015 5.332; H -1.438 -1.565 6.931; H -2.063 -0.042 6.318; H -3.761 -1.862 6.182; H -2.673 -2.836 5.211; H -4.607 -1.436 2.542; H -4.169 -2.919 3.375; H -6.567 -2.404 3.658; H -5.764 -2.335 5.226; H -6.171 -0.836 4.388; C 1.116 1.930 3.356; C 1.376 0.472 3.033; N 0.183 -0.261 2.695; C 0.517 -1.659 2.636; C -0.677 -2.570 2.417; H 0.459 2.029 4.228; H 0.665 2.458 2.512; H 2.043 2.452 3.598; H 2.144 0.434 2.224; H 1.890 0.011 3.896; H 1.276 -1.878 1.836; H 1.039 -1.980 3.554; H -1.472 -2.361 3.139; H -1.114 -2.455 1.420; H -0.387 -3.618 2.510"}}, {"species": "Ba(NEt2)2", "name": "bis(diethylamido)barium", "formula": "C8H20BaN2", "spin": "singlet", "starts_relaxed": {"by the learned potential": 48, "by DFT, until clearly higher": 2}, "in_PBE0-D3(BJ)": {"bonds_to_the_centre": [{"ligand": "NEt2", "count": 1, "distances_Å": {"Ba–N": 2.394}, "bond_order": 0.37, "relaxed_force_constant_N_per_m": 139, "ligand's_intrinsic_charge_e": -0.95}, {"ligand": "NEt2", "count": 1, "distances_Å": {"Ba–N": 2.424}, "bond_order": 0.36, "relaxed_force_constant_N_per_m": 126, "ligand's_intrinsic_charge_e": -0.93}], "angles_degrees": {"N–Ba–N": [109]}, "centre's_charge_e": {"intrinsic": 1.89, "Bader": 1.48}, "dipole_moment_D": 5.49, "highest_filled_level_eV": -4.53, "orbital_gap_eV": 3.43, "zero_point_energy_kJ_per_mol": 713.9, "entropy_at_298_K_J_per_mol_K": 555, "strongest_harmonic_infrared_bands_[cm⁻¹,km/mol]": [[1221, 92], [2868, 266], [2880, 203], [2890, 562], [3117, 134]], "atoms_Å": "Ba 0.000 0.000 0.000; C -1.819 3.222 0.409; C -2.366 2.246 1.434; N -1.619 1.020 1.439; C -1.930 0.176 2.554; C -3.332 -0.434 2.564; H -0.789 3.501 0.653; H -1.811 2.778 -0.591; H -2.414 4.136 0.370; H -2.338 2.726 2.432; H -3.439 2.092 1.222; H -1.782 0.701 3.518; H -1.207 -0.666 2.583; H -3.471 -1.104 3.417; H -4.095 0.344 2.625; H -3.512 -1.000 1.645; C 2.025 2.236 -1.645; C 0.867 2.077 -2.616; N -0.060 1.088 -2.165; C -1.199 0.996 -3.024; C -2.205 -0.018 -2.504; H 2.564 1.288 -1.520; H 1.672 2.578 -0.665; H 2.751 2.973 -1.992; H 0.386 3.067 -2.739; H 1.282 1.836 -3.616; H -0.919 0.712 -4.058; H -1.717 1.970 -3.128; H -2.575 0.261 -1.510; H -1.760 -1.020 -2.451; H -3.077 -0.095 -3.156"}}], "notes_on_the_results": {"remarks": ["The dimer is bridged by 2 NEt2."]}, "run_times": ["search over shapes, conformers and spins, with the learned potential OrbMol-v2, 2 runs (31 to 62 atoms): 312 to 926 s each on 4 vCPUs (AMD EPYC, Intel Xeon).", "PBE0-D3(BJ) relaxations and vibrations, in the DFT code (62 atoms): 185 s on one H200.", "single points in four functionals, with PBE0's charges and bond orders, in the DFT code (62 atoms): 53 s on one H200.", "PBE0-D3(BJ) relaxations and vibrations, in the DFT code (31 atoms): 650 s on 16 vCPUs (Intel Xeon).", "single points in four functionals, with PBE0's charges and bond orders, in the DFT code (31 atoms): 245 s on 16 vCPUs (AMD EPYC).", "PBE0 single points without and with spin–orbit coupling, in the DFT code (62 atoms): 131 s on 32 vCPUs (Intel Xeon).", "PBE0 single points without and with spin–orbit coupling, in the DFT code (31 atoms): 13 s on 16 vCPUs (AMD EPYC)."]}